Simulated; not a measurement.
{"material": "amorphous Be₁O₀.₆₁N₀.₂₆ on monolayer WSe₂", "family": "amorphous insulators on monolayer channels", "design": {"channel": "WSe2", "host": "Be", "guest": null, "share": 0.1, "nitrogen": 0.3}, "what": "one periodic stack of amorphous Be₁O₀.₆₁N₀.₂₆ and monolayer WSe₂, with two interfaces", "formula": "Be103W12H8N28O65Se24", "method": "A stack is periodic, with one perfect trigonal prismatic sheet of 12 formula units between the two faces of a film of the insulator. The film was melted and quenched alone by the learned potential PET-MAD, with every mass set to 25 u, and four hydrogens on each face, which extra anions balance (two H₂O in an oxide). Restraints kept it within 21 Å, the anions apart, and each hydrogen on an anion near its face. That potential, with D3's dispersion, laid the sheet on the film and set the stack's height. Then r²SCAN+rVV10 relaxed its atoms for up to about eight steps at Γ, and r²SCAN at one other k-point lined up the sheet and the film's middle by the potentials at their atoms. The insulator's edges are medians over 6 cells of the glass alone, which PET-MAD quenched and r²SCAN relaxed. They are from PBE0 with 1/ε∞ of exact exchange, in one snapshot of PET-MAD's zero-point and 300 K vibrations. The sheet is cut from the 2H crystal, as r²SCAN+rVV10 relaxes that. Its edges are the free sheet's in HSE06, each moved as spin–orbit coupling moves r²SCAN's. The code is our DFT code, but for the crystal, the spin–orbit shifts and the glass's ε∞, which are VASP's.", "check_against_measurements": {"summary": "This method failed its check, against 20 barriers for holes by photoemission on MoS₂ and WS₂ of one or more layers. A change of insulator was 1.31 eV off (root mean square), where 0.5 was allowed and predicting no change gives 1.28. The values were 1.0 eV off, and the worst, one each of TiO₂ and ZnO, 2.5 eV. Three changes of channel on silica were 0.95 eV off, against 0.57. Six conduction edges by internal photoemission were from 0.4 eV too low to 1.4 eV too high. These figures are from before hydrogen was tethered to the anions in the melt. The channel's gap, which the barrier for electrons subtracts, is unchecked, as are the density, the permittivity and the bonds.", "properties": {}}, "caveats": ["The barriers rest on the dipoles of the film's faces, which the potential and the assumed amount of hydrogen set, and the standard errors leave that out. The potential feels no long-range field, and nothing keeps a film unpolarised. So a stack's barriers are for the film's middle, between faces whose own can differ by 2 eV. An insulator that is grown on a sheet may meet it quite differently, and its screening of the sheet's gap isn't included.", "A stack has a gap if r²SCAN gives it over 0.3 eV at its one k-point. The others are averaged in, and the mean is unsound if they are the majority.", "By our own rule, a cell is partly crystallised if its cations' strongest Bragg peak is over half a perfect crystal's. Glassy ones have 0.15 to 0.4 of it, and some lie between.", "The hybrid's gaps of these glasses can miss those of real films by about 2 eV either way. Silica's is 9.9 eV against a measured 8.9 (Afanas'ev and Stesmans, 2000).", "The quick quench leaves defects in some films, such as molecules of water, or silicon with under four anions."], "this_stack": {"electron_barrier_ev": 2.739, "hole_barrier_ev": 2.084, "r2scan_gap_at_one_k_point_ev": 1.769}, "mean_of_all_stacks": {"electron_barrier_ev": 3.007, "hole_barrier_ev": 1.815, "percent_with_a_gap": 100.0}, "partly_crystallised": false, "strongest_bragg_peak_of_the_cations": 0.117, "closest_pair_across_without_hydrogen": {"atoms": "Se–Be", "angstrom": 2.89}, "hydrogens_on_no_anion": 0, "oxygens_with_two_or_more_hydrogens": 0, "quench_ps": 15.3, "structure_from_learned_potential": {"lattice_angstrom": [[11.424, 0.0, 0.0], [-5.712, 9.894, 0.0], [0.0, 0.0, 25.437]], "sites_fractional": [["W", 0.1723, 0.6806, 0.0657], ["Se", 0.8374, 0.3471, 0.0007], ["Se", 0.8411, 0.3485, 0.1321], ["W", 0.3379, 0.0134, 0.067], ["Se", 0.005, 0.6812, 0.0008], ["Se", 0.0067, 0.6807, 0.1317], ["W", 0.1719, 0.1808, 0.0663], ["Se", 0.8392, 0.849, 0.0028], ["Se", 0.8389, 0.8483, 0.1321], ["W", 0.338, 0.5133, 0.0658], ["Se", 0.0049, 0.1794, 0.0001], ["Se", 0.0057, 0.182, 0.1317], ["W", 0.5051, 0.8479, 0.0664], ["Se", 0.172, 0.5137, 0.9998], ["Se", 0.1706, 0.5125, 0.1301], ["W", 0.5037, 0.3476, 0.0678], ["Se", 0.1726, 0.0139, 0.001], ["Se", 0.1718, 0.0145, 0.1323], ["W", 0.6715, 0.6815, 0.067], ["Se", 0.3391, 0.3467, 0.0008], ["Se", 0.3366, 0.348, 0.1325], ["W", 0.8387, 0.0156, 0.0669], ["Se", 0.5058, 0.6813, 0.001], ["Se", 0.5035, 0.6805, 0.1316], ["W", 0.6735, 0.1814, 0.0674], ["Se", 0.3395, 0.8486, 0.0007], ["Se", 0.3379, 0.846, 0.1319], ["W", 0.8398, 0.5141, 0.0666], ["Se", 0.5066, 0.1823, 0.0038], ["Se", 0.505, 0.1804, 0.1327], ["W", 0.0063, 0.8479, 0.0668], ["Se", 0.6706, 0.513, 0.0025], ["Se", 0.6731, 0.5152, 0.1317], ["W", 0.0046, 0.3465, 0.0653], ["Se", 0.6721, 0.0152, 0.0015], ["Se", 0.6714, 0.0134, 0.1326], ["O", 0.6034, 0.3321, 0.3187], ["O", 0.064, 0.4972, 0.7779], ["O", 0.933, 0.7719, 0.3664], ["O", 0.5043, 0.3282, 0.4127], ["O", 0.5266, 0.8435, 0.7799], ["O", 0.7671, 0.7486, 0.5667], ["Be", 0.4057, 0.3735, 0.4357], ["Be", 0.2617, 0.5398, 0.6779], ["Be", 0.5626, 0.6209, 0.3973], ["Be", 0.5308, 0.7637, 0.6563], ["Be", 0.7724, 0.3959, 0.6654], ["Be", 0.1548, 0.4982, 0.2937], ["Be", 0.696, 0.778, 0.8833], ["Be", 0.2744, 0.8709, 0.7849], ["N", 0.4649, 0.5287, 0.4492], ["Be", 0.3398, 0.5772, 0.2521], ["Be", 0.6028, 0.9486, 0.568], ["O", 0.027, 0.7046, 0.7219], ["O", 0.6236, 0.7809, 0.7019], ["Be", 0.2141, 0.4978, 0.7958], ["N", 0.0083, 0.5487, 0.4627], ["Be", 0.2485, 0.2767, 0.5144], ["Be", 0.8076, 0.8703, 0.6924], ["Be", 0.6377, 0.6494, 0.6849], ["Be", 0.4965, 0.2675, 0.688], ["O", 0.3291, 0.6404, 0.826], ["Be", 0.9795, 0.4709, 0.63], ["Be", 0.0562, 0.9001, 0.3513], ["O", 0.5285, 0.5166, 0.3417], ["N", 0.9118, 0.7844, 0.4742], ["Be", 0.4205, 0.5008, 0.7523], ["Be", 0.4045, 0.9702, 0.8589], ["Be", 0.4218, 0.2148, 0.8534], ["Be", 0.8302, 0.7496, 0.417], ["O", 0.5775, 0.4538, 0.5338], ["Be", 0.141, 0.3156, 0.4611], ["N", 0.7181, 0.5521, 0.7926], ["N", 0.2292, 0.8654, 0.852], ["Be", 0.6531, 0.261, 0.3549], ["Be", 0.9029, 0.6291, 0.5933], ["O", 0.0385, 0.4372, 0.3325], ["Be", 0.8906, 0.1348, 0.4361], ["Be", 0.537, 0.001, 0.388], ["O", 0.5493, 0.5978, 0.6306], ["O", 0.8796, 0.9641, 0.6381], ["Be", 0.4638, 0.446, 0.6542], ["O", 0.8336, 0.3095, 0.6401], ["Be", 0.7964, 0.0965, 0.5103], ["O", 0.6049, 0.918, 0.3773], ["O", 0.8665, 0.0364, 0.3864], ["N", 0.454, 0.8693, 0.5412], ["O", 0.8007, 0.3621, 0.8107], ["O", 0.285, 0.1923, 0.5495], ["O", 0.6945, 0.342, 0.4715], ["N", 0.273, 0.1388, 0.8266], ["Be", 0.0402, 0.8258, 0.761], ["O", 0.1179, 0.0097, 0.4776], ["N", 0.2474, 0.9527, 0.5556], ["O", 0.781, 0.5625, 0.4171], ["O", 0.4451, 0.4906, 0.8103], ["N", 0.6828, 0.1263, 0.7685], ["Be", 0.9825, 0.1255, 0.7361], ["Be", 0.1668, 0.6705, 0.4568], ["O", 0.4164, 0.0083, 0.7904], ["Be", 0.8537, 0.675, 0.835], ["O", 0.5747, 0.1479, 0.3965], ["O", 0.7018, 0.7573, 0.4003], ["Be", 0.1876, 0.8293, 0.708], ["Be", 0.7427, 0.2296, 0.5899], ["Be", 0.9585, 0.9601, 0.4973], ["Be", 0.4837, 0.351, 0.3459], ["Be", 0.4882, 0.7966, 0.8442], ["O", 0.5587, 0.3494, 0.8454], ["N", 0.9417, 0.2385, 0.7213], ["O", 0.124, 0.1498, 0.7446], ["N", 0.4642, 0.3134, 0.6312], ["Be", 0.1506, 0.0129, 0.5391], ["N", 0.1798, 0.3666, 0.5221], ["O", 0.6845, 0.5505, 0.2593], ["O", 0.7682, 0.1554, 0.4615], ["Be", 0.5057, 0.5364, 0.5111], ["O", 0.0781, 0.2275, 0.3293], ["Be", 0.2156, 0.9969, 0.8516], ["O", 0.7599, 0.931, 0.8861], ["Be", 0.4294, 0.5913, 0.8429], ["Be", 0.1636, 0.2873, 0.6361], ["Be", 0.4086, 0.7369, 0.5074], ["Be", 0.713, 0.4357, 0.525], ["N", 0.785, 0.6991, 0.8907], ["Be", 0.0272, 0.3952, 0.7296], ["Be", 0.1648, 0.8597, 0.604], ["N", 0.4969, 0.6484, 0.267], ["O", 0.6576, 0.2955, 0.5662], ["N", 0.8583, 0.5712, 0.5351], ["O", 0.4406, 0.1093, 0.8877], ["Be", 0.3493, 0.1031, 0.5333], ["O", 0.6018, 0.8337, 0.6041], ["Be", 0.3934, 0.5666, 0.61], ["Be", 0.4383, 0.7584, 0.5853], ["O", 0.2533, 0.2604, 0.4506], ["Be", 0.9471, 0.492, 0.8132], ["O", 0.7978, 0.3205, 0.3762], ["Be", 0.3055, 0.767, 0.6729], ["Be", 0.9055, 0.4317, 0.3415], ["O", 0.0162, 0.9872, 0.5644], ["Be", 0.0412, 0.319, 0.3617], ["O", 0.991, 0.7781, 0.6156], ["O", 0.3119, 0.0704, 0.4045], ["Be", 0.1953, 0.1009, 0.4301], ["O", 0.7955, 0.1493, 0.8684], ["Be", 0.6003, 0.2198, 0.5097], ["Be", 0.7195, 0.4625, 0.2964], ["Be", 0.8995, 0.6091, 0.4665], ["O", 0.3681, 0.1801, 0.7214], ["O", 0.0194, 0.4606, 0.5709], ["N", 0.267, 0.7539, 0.7384], ["O", 0.31, 0.5394, 0.7394], ["O", 0.4232, 0.6554, 0.375], ["Be", 0.6615, 0.8724, 0.7505], ["Be", 0.809, 0.6969, 0.7587], ["Be", 0.6191, 0.7073, 0.5829], ["N", 0.923, 0.8123, 0.797], ["N", 0.8277, 0.9774, 0.7474], ["O", 0.8953, 0.0513, 0.4896], ["Be", 0.8296, 0.7005, 0.5242], ["Be", 0.6967, 0.2644, 0.7495], ["Be", 0.9214, 0.6878, 0.6751], ["Be", 0.3648, 0.7074, 0.766], ["Be", 0.673, 0.0032, 0.884], ["Be", 0.0343, 0.0786, 0.6154], ["Be", 0.2264, 0.1541, 0.7059], ["N", 0.0107, 0.2235, 0.612], ["O", 0.2905, 0.4291, 0.644], ["Be", 0.3184, 0.214, 0.6098], ["Be", 0.4567, 0.8027, 0.3751], ["O", 0.8825, 0.54, 0.6436], ["Be", 0.7281, 0.2414, 0.4296], ["N", 0.0255, 0.3023, 0.4245], ["Be", 0.3749, 0.5977, 0.4316], ["Be", 0.0064, 0.4224, 0.4404], ["O", 0.1749, 0.8135, 0.4445], ["Be", 0.5669, 0.4768, 0.8205], ["N", 0.289, 0.6376, 0.4693], ["Be", 0.5553, 0.356, 0.5809], ["Be", 0.9016, 0.8571, 0.5974], ["O", 0.1013, 0.0434, 0.3762], ["Be", 0.3808, 0.9526, 0.5265], ["Be", 0.9157, 0.9498, 0.7962], ["Be", 0.1531, 0.1786, 0.8085], ["Be", 0.0734, 0.8562, 0.4652], ["Be", 0.9719, 0.5202, 0.5249], ["O", 0.9946, 0.0814, 0.833], ["Be", 0.256, 0.0977, 0.3483], ["Be", 0.4577, 0.1597, 0.4314], ["Be", 0.6549, 0.4804, 0.7341], ["Be", 0.2891, 0.9197, 0.4106], ["O", 0.2775, 0.4572, 0.3017], ["Be", 0.9294, 0.2539, 0.6595], ["N", 0.4384, 0.6176, 0.5473], ["N", 0.6593, 0.3484, 0.7103], ["O", 0.1699, 0.3499, 0.8189], ["O", 0.1859, 0.1591, 0.6449], ["Be", 0.7291, 0.9036, 0.3881], ["O", 0.3279, 0.2511, 0.33], ["Be", 0.4209, 0.5717, 0.3258], ["O", 0.5472, 0.7088, 0.869], ["Be", 0.5818, 0.5806, 0.2854], ["N", 0.3686, 0.6856, 0.6445], ["O", 0.5188, 0.9317, 0.8719], ["Be", 0.0653, 0.3485, 0.564], ["Be", 0.8031, 0.1126, 0.7441], ["Be", 0.8552, 0.0769, 0.6024], ["N", 0.4565, 0.1074, 0.4941], ["O", 0.3858, 0.8871, 0.3823], ["Be", 0.2306, 0.3058, 0.3169], ["Be", 0.2891, 0.5269, 0.5124], ["O", 0.0899, 0.5004, 0.681], ["Be", 0.7015, 0.4157, 0.8208], ["O", 0.8634, 0.5302, 0.3185], ["Be", 0.7622, 0.2083, 0.8215], ["Be", 0.876, 0.0679, 0.8649], ["N", 0.2157, 0.5953, 0.2462], ["Be", 0.6567, 0.4216, 0.4311], ["N", 0.742, 0.0935, 0.5708], ["O", 0.184, 0.9509, 0.3154], ["O", 0.5247, 0.4948, 0.7144], ["N", 0.7979, 0.7112, 0.6962], ["Be", 0.323, 0.0855, 0.7714], ["Be", 0.5412, 0.9952, 0.7797], ["O", 0.9666, 0.614, 0.8456], ["Be", 0.8675, 0.6199, 0.3639], ["Be", 0.0054, 0.0981, 0.3618], ["Be", 0.1, 0.7319, 0.8574], ["O", 0.2334, 0.8377, 0.6508], ["Be", 0.1101, 0.6222, 0.7321], ["O", 0.19, 0.9346, 0.7498], ["H", 0.2214, 0.9016, 0.2991], ["H", 0.1901, 0.6552, 0.2266], ["H", 0.5489, 0.7476, 0.2574], ["H", 0.704, 0.5655, 0.2223], ["H", 0.7351, 0.6141, 0.913], ["H", 0.5049, 0.1396, 0.916], ["H", 0.0868, 0.3166, 0.8382], ["H", 0.8656, 0.7626, 0.9132]]}, "structure_after_r2scan": {"lattice_angstrom": [[11.424, 0.0, 0.0], [-5.712, 9.894, 0.0], [0.0, 0.0, 25.437]], "sites_fractional": [["W", 0.0609, 0.6327, 0.0737], ["Se", 0.7256, 0.3001, 0.0073], ["Se", 0.7264, 0.3005, 0.139], ["W", 0.2256, 0.967, 0.0735], ["Se", 0.8943, 0.6331, 0.0087], ["Se", 0.8931, 0.6335, 0.1388], ["W", 0.0597, 0.1338, 0.0733], ["Se", 0.726, 0.8007, 0.008], ["Se", 0.7256, 0.8, 0.139], ["W", 0.2254, 0.4671, 0.0731], ["Se", 0.8933, 0.134, 0.0076], ["Se", 0.8931, 0.1345, 0.1388], ["W", 0.3934, 0.8004, 0.073], ["Se", 0.0599, 0.4674, 0.0071], ["Se", 0.0598, 0.4661, 0.1396], ["W", 0.3926, 0.3008, 0.0734], ["Se", 0.0597, 0.9673, 0.0073], ["Se", 0.0594, 0.9675, 0.1392], ["W", 0.5594, 0.6333, 0.0728], ["Se", 0.2261, 0.3005, 0.0075], ["Se", 0.226, 0.301, 0.1392], ["W", 0.7263, 0.9674, 0.0733], ["Se", 0.3925, 0.6334, 0.0071], ["Se", 0.3933, 0.6332, 0.1381], ["W", 0.5592, 0.1338, 0.0734], ["Se", 0.2262, 0.8003, 0.0077], ["Se", 0.2272, 0.801, 0.1389], ["W", 0.7251, 0.4662, 0.0733], ["Se", 0.3916, 0.1337, 0.0082], ["Se", 0.3926, 0.1341, 0.1392], ["W", 0.8933, 0.8012, 0.0733], ["Se", 0.5592, 0.4665, 0.0072], ["Se", 0.5588, 0.4671, 0.1389], ["W", 0.8934, 0.3014, 0.0729], ["Se", 0.56, 0.9676, 0.0075], ["Se", 0.5595, 0.9669, 0.139], ["O", 0.6232, 0.3422, 0.3151], ["O", 0.0848, 0.5069, 0.7782], ["O", 0.9507, 0.7813, 0.3641], ["O", 0.5238, 0.3365, 0.41], ["O", 0.5459, 0.8476, 0.7802], ["O", 0.7867, 0.757, 0.5658], ["Be", 0.4246, 0.381, 0.4333], ["Be", 0.2813, 0.5475, 0.6777], ["Be", 0.5811, 0.63, 0.3953], ["Be", 0.5498, 0.7656, 0.6552], ["Be", 0.7916, 0.4027, 0.6633], ["Be", 0.1746, 0.5068, 0.2915], ["Be", 0.7127, 0.7832, 0.8858], ["Be", 0.2969, 0.8812, 0.7843], ["N", 0.4835, 0.5365, 0.4468], ["Be", 0.3609, 0.5932, 0.2507], ["Be", 0.6224, 0.9562, 0.567], ["O", 0.0473, 0.7122, 0.7212], ["O", 0.6423, 0.7874, 0.7016], ["Be", 0.2338, 0.5055, 0.7958], ["N", 0.0272, 0.5576, 0.461], ["Be", 0.2663, 0.2832, 0.5123], ["Be", 0.8287, 0.8787, 0.6922], ["Be", 0.658, 0.6571, 0.6849], ["Be", 0.5123, 0.2769, 0.6855], ["O", 0.3486, 0.6468, 0.8264], ["Be", 0.9998, 0.4791, 0.6292], ["Be", 0.0738, 0.9097, 0.349], ["O", 0.5464, 0.5247, 0.3386], ["N", 0.9304, 0.792, 0.4723], ["Be", 0.4419, 0.5092, 0.7522], ["Be", 0.4261, 0.9837, 0.8593], ["Be", 0.4443, 0.2232, 0.8541], ["Be", 0.8481, 0.7586, 0.4149], ["O", 0.5972, 0.462, 0.5313], ["Be", 0.1586, 0.3213, 0.4591], ["N", 0.7413, 0.5576, 0.7918], ["N", 0.2534, 0.8785, 0.8529], ["Be", 0.6716, 0.2693, 0.3513], ["Be", 0.9209, 0.6363, 0.5923], ["O", 0.0588, 0.4464, 0.3305], ["Be", 0.9089, 0.1425, 0.4334], ["Be", 0.5552, 0.0094, 0.3827], ["O", 0.5682, 0.6079, 0.6303], ["O", 0.9, 0.9716, 0.6381], ["Be", 0.4821, 0.4548, 0.6532], ["O", 0.8523, 0.3157, 0.639], ["Be", 0.8131, 0.101, 0.5075], ["O", 0.6233, 0.9269, 0.3709], ["O", 0.8846, 0.0458, 0.3829], ["N", 0.473, 0.8771, 0.5402], ["O", 0.8308, 0.3752, 0.8203], ["O", 0.3025, 0.1995, 0.5477], ["O", 0.7136, 0.3496, 0.4692], ["N", 0.296, 0.149, 0.8265], ["Be", 0.06, 0.8317, 0.7611], ["O", 0.1373, 0.0173, 0.4764], ["N", 0.2664, 0.9624, 0.5553], ["O", 0.7992, 0.5713, 0.415], ["O", 0.4701, 0.5026, 0.8103], ["N", 0.7009, 0.1329, 0.7683], ["Be", 0.0026, 0.1333, 0.7359], ["Be", 0.1861, 0.6797, 0.4552], ["O", 0.4379, 0.0187, 0.7899], ["Be", 0.8754, 0.6832, 0.8362], ["O", 0.5926, 0.1556, 0.3928], ["O", 0.7198, 0.767, 0.3978], ["Be", 0.2074, 0.8369, 0.7081], ["Be", 0.7624, 0.2372, 0.5881], ["Be", 0.976, 0.9657, 0.4945], ["Be", 0.5031, 0.3597, 0.3429], ["Be", 0.5058, 0.8012, 0.8447], ["O", 0.5803, 0.3566, 0.8444], ["N", 0.9611, 0.2456, 0.721], ["O", 0.1439, 0.1564, 0.7439], ["N", 0.482, 0.3229, 0.629], ["Be", 0.1684, 0.0217, 0.5383], ["N", 0.198, 0.3737, 0.5201], ["O", 0.7097, 0.5659, 0.2581], ["O", 0.7858, 0.1614, 0.4586], ["Be", 0.524, 0.5444, 0.5091], ["O", 0.0972, 0.2362, 0.3261], ["Be", 0.2288, 0.0031, 0.8485], ["O", 0.7802, 0.9371, 0.8858], ["Be", 0.4482, 0.5971, 0.8448], ["Be", 0.1833, 0.2943, 0.6356], ["Be", 0.4268, 0.7438, 0.5066], ["Be", 0.7327, 0.4436, 0.5232], ["N", 0.8001, 0.7019, 0.8922], ["Be", 0.0452, 0.4031, 0.73], ["Be", 0.184, 0.8684, 0.6037], ["N", 0.5181, 0.6621, 0.2653], ["O", 0.6767, 0.3033, 0.5642], ["N", 0.8777, 0.5798, 0.5337], ["O", 0.4701, 0.1234, 0.8896], ["Be", 0.3657, 0.11, 0.5299], ["O", 0.6205, 0.8414, 0.6034], ["Be", 0.4111, 0.5738, 0.6086], ["Be", 0.4566, 0.7668, 0.5847], ["O", 0.2726, 0.2674, 0.4485], ["Be", 0.9718, 0.5023, 0.817], ["O", 0.8157, 0.3282, 0.3731], ["Be", 0.3264, 0.776, 0.6721], ["Be", 0.9254, 0.4406, 0.3395], ["O", 0.0335, 0.9947, 0.5633], ["Be", 0.0613, 0.328, 0.3591], ["O", 0.0105, 0.7858, 0.615], ["O", 0.3304, 0.0782, 0.4018], ["Be", 0.2146, 0.1084, 0.4285], ["O", 0.8168, 0.1541, 0.8655], ["Be", 0.6185, 0.2275, 0.5074], ["Be", 0.7412, 0.4734, 0.294], ["Be", 0.9189, 0.6188, 0.4648], ["O", 0.3871, 0.1864, 0.7198], ["O", 0.0394, 0.4693, 0.57], ["N", 0.288, 0.7628, 0.7385], ["O", 0.3312, 0.5478, 0.7391], ["O", 0.4413, 0.6636, 0.3729], ["Be", 0.68, 0.8778, 0.7502], ["Be", 0.8302, 0.7029, 0.7586], ["Be", 0.6386, 0.7161, 0.5817], ["N", 0.9434, 0.8191, 0.7975], ["N", 0.8468, 0.9841, 0.7476], ["O", 0.913, 0.0568, 0.4867], ["Be", 0.8489, 0.7094, 0.5228], ["Be", 0.6878, 0.2438, 0.7388], ["Be", 0.9416, 0.6959, 0.6744], ["Be", 0.385, 0.7146, 0.7659], ["Be", 0.6954, 0.0098, 0.8797], ["Be", 0.0535, 0.0858, 0.6146], ["Be", 0.2451, 0.1604, 0.7048], ["N", 0.0305, 0.2309, 0.6111], ["O", 0.3095, 0.4368, 0.6433], ["Be", 0.3364, 0.2184, 0.608], ["Be", 0.4749, 0.8108, 0.371], ["O", 0.9014, 0.5472, 0.6426], ["Be", 0.7468, 0.2483, 0.4266], ["N", 0.0451, 0.3095, 0.4217], ["Be", 0.3934, 0.6062, 0.4296], ["Be", 0.0293, 0.4316, 0.4397], ["O", 0.1945, 0.8225, 0.4428], ["Be", 0.59, 0.4844, 0.8196], ["N", 0.3081, 0.6463, 0.4676], ["Be", 0.5734, 0.3643, 0.5785], ["Be", 0.9208, 0.865, 0.5968], ["O", 0.1195, 0.0526, 0.3746], ["Be", 0.4, 0.961, 0.5262], ["Be", 0.9358, 0.9561, 0.7961], ["Be", 0.1746, 0.1862, 0.808], ["Be", 0.0929, 0.8641, 0.4636], ["Be", 0.9923, 0.5293, 0.5236], ["O", 0.0167, 0.0876, 0.8329], ["Be", 0.2741, 0.1066, 0.3459], ["Be", 0.4766, 0.1681, 0.4283], ["Be", 0.6742, 0.4846, 0.734], ["Be", 0.3087, 0.928, 0.4086], ["O", 0.2966, 0.4665, 0.2989], ["Be", 0.9493, 0.2612, 0.659], ["N", 0.457, 0.625, 0.5462], ["N", 0.6747, 0.3523, 0.7073], ["O", 0.19, 0.3574, 0.8184], ["O", 0.2048, 0.1646, 0.6439], ["Be", 0.7471, 0.9128, 0.384], ["O", 0.3467, 0.2598, 0.3273], ["Be", 0.4395, 0.58, 0.3236], ["O", 0.5624, 0.7153, 0.8728], ["Be", 0.6036, 0.5939, 0.2834], ["N", 0.3866, 0.6924, 0.6435], ["O", 0.5417, 0.9431, 0.8682], ["Be", 0.0847, 0.3565, 0.5628], ["Be", 0.8231, 0.1199, 0.7443], ["Be", 0.8759, 0.0851, 0.6007], ["N", 0.4743, 0.1145, 0.4913], ["O", 0.404, 0.895, 0.3791], ["Be", 0.2498, 0.3145, 0.3139], ["Be", 0.3071, 0.534, 0.5105], ["O", 0.1089, 0.508, 0.6809], ["Be", 0.726, 0.4214, 0.8213], ["O", 0.8842, 0.5402, 0.3167], ["Be", 0.7861, 0.2229, 0.8206], ["Be", 0.8978, 0.074, 0.8644], ["N", 0.2344, 0.6078, 0.2447], ["Be", 0.6761, 0.4299, 0.4289], ["N", 0.7622, 0.1012, 0.5687], ["O", 0.2009, 0.961, 0.3123], ["O", 0.5449, 0.5016, 0.7138], ["N", 0.8185, 0.7192, 0.6958], ["Be", 0.345, 0.0951, 0.7708], ["Be", 0.5612, 0.9997, 0.7838], ["O", 0.9919, 0.6279, 0.8474], ["Be", 0.8864, 0.6292, 0.3621], ["Be", 0.0247, 0.1077, 0.3595], ["Be", 0.1255, 0.7443, 0.8586], ["O", 0.254, 0.8478, 0.6508], ["Be", 0.1306, 0.6302, 0.7321], ["O", 0.2098, 0.9417, 0.7502], ["H", 0.2404, 0.9115, 0.2975], ["H", 0.2108, 0.6745, 0.2295], ["H", 0.5705, 0.7625, 0.2577], ["H", 0.7762, 0.6267, 0.2335], ["H", 0.7469, 0.6127, 0.9119], ["H", 0.5566, 0.1643, 0.9068], ["H", 0.1075, 0.3236, 0.8383], ["H", 0.8783, 0.7599, 0.9169]]}, "definitions": "The barrier for holes is the channel's valence edge less the insulator's, and that for electrons is the insulator's conduction edge less the channel's. By our own rule, the glass's valence edge passes over one filled level for every 20 anions, which in oxides usually puts it 0.2 to 0.7 eV under the highest, and with nitrogen can put it further. Its conduction edge passes over up to as many empty levels that are spread over fewer than ten atoms.", "run_times": ["r²SCAN and HSE06 on the channel in our DFT code, 2 runs (3 to 12 atoms): 24 to 45 s each on 16 vCPUs (AMD EPYC, Intel Xeon).", "melt, quench and vibrations of the glass with PET-MAD, 6 runs (161 atoms): 1,662 to 3,516 s each on 4 vCPUs (AMD EPYC, Intel Xeon).", "r²SCAN relaxation of the glass in our DFT code, 6 runs (161 atoms): 75 to 212 s each on 16 vCPUs (AMD EPYC).", "levels of the glass in our DFT code, once with HSE06 and twice with dielectric-dependent PBE0, 6 runs (161 atoms): 147 to 275 s each on 16 vCPUs (AMD EPYC).", "melt and quench of the film with PET-MAD, 16 runs (204 atoms): 2,471 to 4,709 s each on 4 vCPUs (AMD EPYC, Intel Xeon).", "relaxation of the sheet on the film with PET-MAD and D3, 16 runs (240 atoms): 630 to 1,949 s each on 4 vCPUs (AMD EPYC, Intel Xeon).", "r²SCAN+rVV10 relaxation of the stack in our DFT code, 16 runs (240 atoms): 73 to 220 s each on 16 vCPUs (AMD EPYC, Intel Xeon)."]}